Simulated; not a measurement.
{"formula": "MoCr4Pt", "space_group": "F-43m", "property": "magnetic ground state among collinear orders", "method": {"name": "r²SCAN", "program": "dft", "known_error": "On metals of V to Ni other than oxides and halides in our tests, it told rightly whether a magnet has a net moment or is an antiferromagnet in 82 of 96, made strong magnets' net moments 14% too large on average, and gave moments to 13 of 22 that have no magnetic order. Its competing phases and elements may have used any of our builds. Put on one zero, their energies agreed within 0.13 meV per atom in nine of ten, but about one magnetic run in fifty ended in another state."}, "notes": ["The moments are spins alone, and a site's is that within a sphere whose radius is about 0.4 of its atom's shortest bond.", "The values with spin–orbit coupling rest on a further run, with no atom moved and the spins started along c. All the others leave it out.", "Plain r²SCAN's moments in the antiferromagnetic metals that we tested were about right where the measured ones are large, but 1 to 2 μB too high where those are about 2 μB or less. Plain r²SCAN also gives moments, small or large, to many metals that have no magnetic order."], "caution": "Some of these results are doubtful; see the notes after them.", "structure": {"cell": {"a": 6.737}, "sites": [["Mo", "4a", 0, 0, 0], ["Cr", "16e", 0.6265, 0.6265, 0.6265], ["Pt", "4c", 0.25, 0.25, 0.25]], "relaxed_in": "r²SCAN", "starting_structure": "a calculated one from the Alexandria database"}, "values": {"magnetic_order": "antiferromagnetic", "kind_of_order_is_decided_in_this_method": true, "net_moment_μB_per_formula_unit": 0.0, "site_moments_μB": {"Cr": [0.78, -0.78]}, "with_spin_orbit": {"sizes_of_spin_moments_μB": {"Cr": 0.79}}, "without_it_on_the_same_k_points": {"sizes_of_spin_moments_μB": {"Cr": 0.81}}, "list_of_orders": [{"order": "the ground state's order (spins opposed in 2/3 of the Cr–Cr pairs at 2.35 Å)", "energy_meV_per_magnetic_atom": -2.7}, {"order": "spins opposed in half of the Cr–Cr pairs at 2.35 Å (0.2 to 0.6 μB on Cr)", "energy_meV_per_magnetic_atom": -1.3}, {"order": "no moments", "energy_meV_per_magnetic_atom": 0}]}, "ground_state": {"method": "r²SCAN", "program": "dft", "energy_above_hull_meV_per_atom": 313}, "notes_on_the_results": {"notes": ["By their coarse meshes of k-points, the list's energies can be several meV off.", "Spins are opposed in 2/3 of the Cr–Cr pairs at 2.35 Å and in 2/3 at 2.41 Å. The spins form alternating (100) layers, 1.7 Å apart. DFT often gives a metal weak moments that the real one lacks, so this one's may not be real.", "This is the lowest state found from 15 collinear starts. The list's distances and energies, per Cr, are from rougher runs with fewer k-points, on the structure relaxed from parallel spins. With the two compared states relaxed and with the full k-points, this state lies 5.5 meV per Cr below the state without moments.", "In its magnetic order, a distortion strains the crystal by up to 0.8%, which is averaged out in the structure that is given."]}}